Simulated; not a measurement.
{"formula": "Mg3Rh8B6", "space_group": "Fmmm", "property": "relaxed structure and formation energy", "method": {"name": "r²SCAN", "program": "dft", "known_error": "On alloys and other crystals with few anions or none in our tests, it missed measured formation enthalpies by 0.05 eV per atom and volumes by 1.5% on average. Its competing phases and elements may have used any of our builds. Put on one zero, their energies agreed within 0.13 meV per atom in nine of ten, but about one magnetic run in fifty ended in another state."}, "notes": ["A learned potential took the relaxation's first steps, and DFT finished it. No distortion of lower symmetry was looked for, except any that an order of spins or orbitals brings, so the crystal may be unstable against one.", "The hull is built from a list of measured and predicted phases of these elements, in the same method. Most of those were relaxed by a learned potential and then loosely by DFT, which in a few left the potential's cell as it was.", "In our tests the cohesive energies of 22 transition metals missed by 0.4 eV per atom on average, and a compound carries its elements' errors in proportion.", "The states at the Fermi level are averaged over about 0.1 eV.", "A label such as Mg1 counts that element's sites, in the structure's order.", "The formation energy is relative to hcp Mg, fcc Rh and α-rhombohedral B.", "Our list of phases has no other structure of this formula, so none was compared."], "structure": {"cell": {"a": 5.416, "b": 9.38, "c": 16.864}, "sites": [["Mg", "4a", 0, 0, 0], ["Mg", "8i", 0, 0, 0.1757], ["Rh", "8f", 0.25, 0.25, 0.25], ["Rh", "8i", 0, 0, 0.4162], ["Rh", "16j", 0.25, 0.25, 0.0862], ["B", "8h", 0, 0.3256, 0], ["B", "16m", 0, 0.147, 0.3246]], "relaxed_in": "r²SCAN", "before_relaxation": {"source": "a guess, made by putting other elements into another crystal's structure, and relaxing or resizing it with learned potentials", "space_group": "Fmmm", "cell": {"a": 5.45, "b": 9.463, "c": 16.82}, "sites": [["Mg", "4a", 0, 0, 0], ["Mg", "8i", 0, 0, 0.1755], ["Rh", "8f", 0.25, 0.25, 0.25], ["Rh", "8i", 0, 0, 0.4149], ["Rh", "16j", 0.25, 0.25, 0.0855], ["B", "8h", 0, 0.3261, 0], ["B", "16m", 0, 0.1515, 0.3257]]}}, "values": {"formation_energy_eV_per_atom": -0.489, "energy_above_hull_meV_per_atom": 39, "cohesive_energy_eV_per_atom": 5.54, "band_gap_eV": 0.0, "states_at_fermi_level_per_eV_per_atom": 0.21, "unenhanced_sommerfeld_coefficient_mJ_per_K2_per_mol_of_atoms": 0.49, "density_g_per_cm3": 7.45, "volume_Å3_per_atom": 12.6, "magnetic_order": "none", "dimensions_of_bonding": 3, "is_polar": false, "nearest_neighbours_Å": {"Rh–B": 2.07, "Mg–B": 2.86, "Mg–Mg": 2.96}, "neighbours": {"Mg1": "2 Mg at 2.96 Å, 2 B at 3.05 Å and 12 Rh (4 at 3.05 and 8 at 3.07 Å) [4 more B at 3.16 Å]", "Mg2": "6 B (2 at 2.86 and 4 at 3.04 Å), 1 Mg at 2.96 Å and 10 Rh (4 at 2.98, 4 at 3.10 and 2 at 3.12 Å) [2 more B at 3.31 Å]", "Rh1": "4 B at 2.09 Å, 4 Rh (2 at 2.71 and 2 at 2.76 Å) and 4 Mg at 2.98 Å [RhB₄ tetrahedron, angles 99 to 125°]", "Rh2": "4 B (2 at 2.07 and 2 at 2.16 Å), 5 Rh (4 at 2.71 and 1 at 2.83 Å) and 4 Mg (2 at 3.05 and 2 at 3.12 Å)", "Rh3": "4 B (2 at 2.11 and 2 at 2.24 Å), 6 Rh (4 at 2.71, 1 at 2.76 and 1 at 2.91 Å) and 4 Mg (2 at 3.07 and 2 at 3.10 Å)", "B1": "6 Rh (4 at 2.11 and 2 at 2.16 Å) and 1 Mg at 3.05 Å", "B2": "5 Rh (1 at 2.07, 2 at 2.09 and 2 at 2.24 Å) and 3 Mg (1 at 2.86 and 2 at 3.04 Å)"}, "lowest_mixture_of_other_formulas": [{"formula": "Mg5Rh8B4", "space_group": "Cmmm", "share_of_atoms": 0.59, "formation_energy_eV_per_atom": -0.604, "structure_is_by_analogy": true}, {"formula": "RhB", "space_group": "P6_3/mmc", "share_of_atoms": 0.386, "formation_energy_eV_per_atom": -0.435, "structure_is_from": "the Materials Project"}, {"formula": "MgB7", "space_group": "Imma", "share_of_atoms": 0.024, "formation_energy_eV_per_atom": -0.16, "structure_is_from": "the Materials Project"}], "energy_above_that_mixture_meV_per_atom": 39}, "notes_on_the_results": {"notes": ["The relaxed crystal is itself among the listed phases, one built by analogy with a form of Ca₃Rh₈B₆.", "No lower state came from starting with parallel spins.", "Its electrons could fill whole bands, but these overlap the next by at least 1.25 eV."]}, "run_times": {"relaxation_and_ground_state": ["The learned potential PET-MAD, first guess at the structure, which DFT may not use (17 atoms): 15 s on 4 vCPUs (AMD EPYC).", "r²SCAN single point, 2 runs (17 atoms): 22 s (48 k-points, spin-polarised) and 24 s (189 k-points, light settings) on 4 vCPUs (Intel Xeon).", "r²SCAN single point, 3 runs (17 atoms): from 12 s to 16 s (both of those: 189 k-points, spin-polarised, light settings) on 16 vCPUs (Intel Xeon), summing to 41 s.", "r²SCAN relaxation (17 atoms, 192 k-points, 6 steps): 22 s on 16 vCPUs (Intel Xeon).", "r²SCAN single point with band energies (17 atoms, 240 k-points, bands at 200 k-points): 26 s on 16 vCPUs (Intel Xeon).", "Together these used 28 vCPU-minutes."]}}